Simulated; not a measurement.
{"formula": "Y2Ag3BiS6", "space_group": "C2/m", "property": "surface energy and band edges", "of": {"face": "(0 0 1)", "termination": "half a plane of Bi, with S at 0.66 Å beneath it as cut"}, "method": {"name": "r²SCAN on a slab", "program": "dft"}, "notes": ["The cut leaves half of one plane on each side, and a face that ends in a whole plane can have very different values.", "The slab is bare and stoichiometric. A learned potential (PET-OMat) chose its cut and starting positions, from which r²SCAN relaxed it, with its middle held.", "The values leave out spin–orbit coupling.", "The remaining notes are on the crystal's structure and ground state.", "r²SCAN puts Cu's and Ag's filled d levels too high, so such a compound's gap is typically 0.6 to 1.1 eV too narrow, and can close.", "With spin–orbit coupling a gap in r²SCAN is usually too narrow, so it needn't be nearer the real one than the gap without."], "caution": "Some of these results are doubtful; see the notes after them.", "values": {"surface_energy_J_per_m2": null, "ionisation_energy_eV": null, "electron_affinity_eV": null}, "structure": {"cell": {"a": 17.015, "b": 4.011, "c": 7.764, "beta": 100.13}, "sites": [["Ag", "2a", 0, 0, 0], ["Ag", "4i", 0.3302, 0, 0.6794], ["Y", "4i", 0.3328, 0, 0.1698], ["Bi", "2c", 0, 0, 0.5], ["S", "4i", 0.1672, 0, 0.5866], ["S", "4i", 0.1691, 0, 0.0744], ["S", "4i", 0.4981, 0, 0.2437]], "relaxed_in": "r²SCAN", "starting_structure": "a calculated one from the Alexandria database", "slab": {"atoms": 72, "thickness_A": 22.9, "surface_cell": {"a": 8.02, "b": 8.74, "gamma": 76.7}}}, "ground_state": {"method": "r²SCAN", "program": "dft", "energy_above_hull_meV_per_atom": 29, "magnetic_order": "none"}, "notes_on_the_results": {"notes": ["More than 3.5 Å below the face, neighbouring atoms move 1.1 Å against each other as the slab relaxes, so it may no longer be a piece of this crystal. So its figures are unreliable, and none is given as a value.", "The cut breaks 11.7 Ag–S (2.88 Å) and 8.8 Bi–S (2.81 to 2.82 Å) bonds per nm², for the two new faces together."], "on_the_method": {"known_error": "None applies, since it gives no value."}}, "run_times": {"this_property": ["The learned potential PET-OMat, first guess at the structure, which DFT may not use (12 atoms): 12 s on 4 vCPUs (AMD EPYC).", "The learned potential PET-OMat, screening and relaxations of candidate slabs, 3 runs (at most 128 atoms): from 88 s (1 face) to 9.5 min (17 faces) on 16 vCPUs (AMD EPYC), summing to 13 min.", "r²SCAN single point, 12 runs: from 9 s (24 atoms, 3×3×3 k-mesh) to 69 s (72 atoms, 9 k-points, cell with vacuum) on 16 vCPUs, summing to 6.1 min.", "r²SCAN relaxation in a fixed cell, 6 runs (cell with vacuum): from 47 s (72 atoms, 4 k-points, 6 steps) to 2.8 min (72 atoms, 4 k-points, 11 steps) on 16 vCPUs, summing to 8.7 min.", "r²SCAN single point with band energies, 3 runs (72 atoms, cell with vacuum): from 87 s (6 k-points, bands at 17 k-points) to 2.7 min (9 k-points, bands at 20 k-points) on 16 vCPUs (Intel Xeon), summing to 6.5 min.", "r²SCAN single point with band energies, 2 runs (12 atoms, bands at 1 k-point): 10 s (30 k-points) and 14 s (36 k-points) on 4 vCPUs (Intel Xeon).", "HSE06 single point with band energies (12 atoms, 36 k-points, bands at 7 k-points): 35 s on 16 vCPUs (AMD EPYC).", "HSE06 single point, 2 runs (48 atoms, 4 k-points, cell with vacuum): 52 s to 2.2 min each on 16 vCPUs.", "Together these used 10 vCPU-hours.", "These runs were for 3 cuts of its faces together."]}}